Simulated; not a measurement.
{"formula": "SbAsTeSe2", "space_group": "R3m", "property": "point defect", "of": {"defect": "Sb vacancy"}, "method": {"name": "r²SCAN+rVV10 supercell at one k-point, searched from several starting structures in PBEsol, corrected for its size, and set against HSE06's band edges", "program": "VASP 6.6.1, with our DFT code for the band edges and the permittivity, and pydefect 0.10.1 for the correction"}, "notes": ["At a charge of −1 or above, the vacancy's holes can bond the anions around it in many ways. So further starting structures brought those anions together, or moved one towards the empty site. The most promising new structures, if any, were also relaxed in r²SCAN+rVV10, and count where it finds them clearly lower. A still lower one isn't ruled out.", "Only the nearest neighbours are listed, so longer bonds may be left out.", "The remaining notes are on the crystal's structure and ground state.", "The ground state's two gaps alone don't show whether spin–orbit coupling has inverted the bands.", "Without spin–orbit coupling, a narrow gap in r²SCAN+rVV10 of a compound of Sb, Te, Hg or Tl can be too wide as well as too narrow.", "With spin–orbit coupling a gap in r²SCAN+rVV10 is usually too narrow, unless the bands are inverted, so it needn't be nearer the real one than the gap without."], "caution": "Some of these results are doubtful; see the notes after them.", "structure": {"cell": {"a": 3.994, "c": 29.117}, "sites": [["Sb", "3a", 0, 0, 0], ["As", "3a", 0, 0, 0.2115], ["Te", "3a", 0, 0, 0.8235], ["Se", "3a", 0, 0, 0.3875], ["Se", "3a", 0, 0, 0.6035]], "relaxed_in": "r²SCAN+rVV10", "starting_structure": "a calculated one, made by putting other elements into a structure from the Materials Project or the Crystallography Open Database and relaxing it with the learned potential PET-OMat"}, "values": {"host_band_gap_eV": 0.48, "stable_charges": [0, -1, -2, -3], "transition_levels": [{"charges": "0/-1", "above_valence_band_eV": 0.0, "below_conduction_band_eV": 0.48, "kind": "shallow acceptor"}, {"charges": "-1/-2", "above_valence_band_eV": 0.0, "below_conduction_band_eV": 0.48, "kind": "shallow acceptor"}, {"charges": "-2/-3", "above_valence_band_eV": 0.01, "below_conduction_band_eV": 0.47, "kind": "shallow acceptor"}], "formation_energy_with_fermi_level_at_valence_band_top_eV": {"+1": 1.18, "0": 0.55, "-1": 0.55, "-2": 0.55, "-3": 0.56}, "formation_energy_with_fermi_level_in_mid_gap_eV": -0.17, "growth_for_these_energies": {"favours_the_defect": "most", "chemical_potentials_from_elements_at_0_K_eV": {"Sb": -0.4}, "in_equilibrium_with": ["the phases into which the crystal would decompose, in its place", "elemental Te", "solid As₂Se₃ from the Materials Project", "solid As₂Te₃ from the Materials Project", "solid Sb₂Se₃ from the Materials Project"]}, "opposite_growth": {"chemical_potentials_from_elements_at_0_K_eV": {"Sb": -0.38}, "in_equilibrium_with": ["the phases into which the crystal would decompose, in its place", "elemental As", "solid As₂Se₃ from the Materials Project", "solid Sb₂Se₃ from the Materials Project"], "adds_to_formation_energy_eV": 0.02}}, "ground_state": {"method": "r²SCAN+rVV10", "program": "our DFT code", "energy_above_hull_meV_per_atom": 6, "magnetic_order": "none"}, "notes_on_the_results": {"notes": ["Charges from +1 to −3 were calculated, in a supercell of 50 atoms whose images lie 10.6 Å apart. There, at one mean-value k-point, away from Γ, VASP relaxed 24 defect structures with PBEsol, and then, with r²SCAN+rVV10, the best at each charge that the defect held. A relaxation stops, often at its first step in the second functional, once it is predicted to gain under 4 meV more in the first or 8 meV in the second, and that gain is counted. One that runs out of steps may have up to 50 meV left. The size correction (after Kumagai and Oba) uses a static permittivity of 20 to over 200 by axis, from our DFT code's perturbation theory with r²SCAN. That functional gives this crystal a direct gap of only 0.30 eV, so the permittivity is a rough one, from a coarse k-mesh that avoids the points of high symmetry.", "Aligned by the mean electrostatic potential, HSE06's valence-band top lies 0.11 eV below r²SCAN+rVV10's, and its conduction-band bottom 0.10 eV above r²SCAN+rVV10's, whose gap is 0.27 eV with the supercell's settings. These values leave out spin–orbit coupling, which narrows the ground state's gap by 0.13 eV. Unless it is said below, a deep level stays put while those edges move, so its depth changes by that edge's shift.", "The level (0/−1) is shallow: no deeper state of its hole was found by a search that began in PBEsol, and a hydrogen-like model with a calculated band mass of 0.25 free-electron masses binds it by under 0.01 eV. The level (−1/−2) is shallow: no deeper state of its hole was found by a search that began in PBEsol, and a hydrogen-like model with a calculated band mass of 0.25 free-electron masses binds it by under 0.01 eV. The level (−2/−3) is shallow: no deeper state of its hole was found by a search that began in PBEsol, and a hydrogen-like model with a calculated band mass of 0.25 free-electron masses binds it by under 0.01 eV. No positive state was found to be stable in the gap (though the crossing (+1/−3) lies only 0.15 eV inside the valence band).", "At a charge of −3, its 6 nearest Se (at first 2.79 to 2.95 Å away) move by under 0.05 Å on average.", "At a charge of +1 it or the atoms near it can rearrange, but the best such structure that was found misses being stable by 0.63 eV where it comes nearest: one Se atom nearby moves 2.5 Å, into the empty site, and then has 2 Se at 2.38 Å.", "These energies put the crystal 6 meV per atom above its competing phases of other formulas, which is within the functional's error, so it is taken as level with them, which narrows the chemical potentials' range or fixes them.", "With the Fermi level less than 0.30 eV below the conduction-band bottom its energy is below zero, so it would form until it had pushed the Fermi level back."], "on_the_method": {"known_error": "This sort of defect wasn't checked systematically, but donors' levels deeper than 0.1 eV were 0.4 eV from measured ones on average, and anion vacancies' 0.6 eV; formation energies were 0.5 eV off for Schottky and Frenkel pairs, nearly all in halides, and a like calculation of neutral oxygen vacancies was 0.8 eV off."}}, "run_times": {"this_property": ["Our DFT code, r²SCAN single point, 2 runs (5 atoms): 6 s (100 k-points) and 8 s (392 k-points) on 4 vCPUs (AMD EPYC).", "Our DFT code, r²SCAN single point with band energies, 3 runs (5 atoms, 200 k-points): from 6 s (bands at 3 k-points) to 18 s (bands at 104 k-points) on 4 vCPUs (AMD EPYC), summing to 32 s.", "Our DFT code, HSE06 single point with band energies (5 atoms, 121 k-points, bands at 6 k-points): 71 s on 16 vCPUs (Intel Xeon).", "Our DFT code, r²SCAN single point with band energies (5 atoms, 169 k-points, bands at 4 k-points): 5 s on 4 vCPUs (AMD EPYC 9R45).", "Our DFT code, r²SCAN DFPT permittivity and Born charges with their ground state (5 atoms, 100 k-points): 3.9 min on 4 vCPUs (AMD EPYC 9R45).", "Our DFT code, r²SCAN DFPT Γ-point phonons with their ground state (5 atoms, 100 k-points): 17 min on 4 vCPUs (Intel Xeon Platinum 8375C).", "pydefect, finite-size charge corrections, 24 runs: 2 to 4 s each on 4 vCPUs, summing to 69 s.", "Its runs, timed or not, include those on the perfect crystal, and any on an element, but not those behind its hull of competing phases."]}}